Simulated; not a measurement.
{"formula": "Ca8Zn2P", "space_group": "C2/m", "property": "orbital make-up of the electronic states", "method": {"name": "r²SCAN, with Löwdin's projections of the states", "program": "our DFT code", "known_error": "In our tests on 61 crystals, our DFT code and VASP agreed within 0.05 eV on a centre and 1 point on a share nine times in ten, but another choice of orbitals often changes a share by 10 to 60% of itself, and typically moves a centre by 0.1 eV, or by 0.3 for an early metal's d and 0.7 for a metal's p."}, "notes": ["Our DFT code projects the states on free atoms' orbitals, made orthogonal by Löwdin's method, and our own script averages over energy, so counts and shares are approximate.", "The remaining notes are on the crystal's structure and ground state.", "r²SCAN can give a metal moments that are too large, or that the real one lacks, and can choose the wrong order."], "caution": "The crystal's structure or ground state is in some doubt; see the notes after the results.", "values": {"filled_shells": null, "shares_at_the_fermi_level_percent": null}, "structure": {"cell": {"a": 23.014, "b": 4.184, "c": 7.87, "beta": 89.77}, "sites": [["Ca", "4i", 0.1104, 0, 0.4763], ["Ca", "4i", 0.124, 0, 0.9822], ["Ca", "4i", 0.2631, 0, 0.7081], ["Ca", "4i", 0.4906, 0, 0.2389], ["Zn", "4i", 0.3382, 0, 0.2966], ["P", "2a", 0, 0, 0]], "relaxed_in": "r²SCAN", "starting_structure": "a calculated one from the Alexandria database"}, "ground_state": {"method": "r²SCAN", "program": "our DFT code", "energy_above_hull_meV_per_atom": 63, "magnetic_order": "ferromagnetic", "kind_of_order_is_decided_in_this_method": false}, "notes_on_the_results": {"notes": ["A run for this analysis departs from the ground state's: a moment differs by 0.31 μB. So one of the two isn't converged, or they are in different states. For that reason its figures, which follow, don't count as the crystal's values. Filled states per atom, of the shells that this analysis covers, with their centre, and in brackets their mean energies around the 10% and the 90% mark: Zn 3d, 10.0 electrons at −7.17 eV (−7.25 to −7.11); P 3p, 5.0 electrons at −2.56 eV (−3.23 to −1.32). Energies are from the Fermi level, and states are counted down to −17 eV. A shell may have gaps between its marks, and a little weight in a distant band can pull either one far out.", "A run for this analysis departs from the ground state's: a moment differs by 0.31 μB. So one of the two isn't converged, or they are in different states. For that reason its figures, which follow, don't count as the crystal's values. States at the Fermi level, per eV and per atom of each element: Ca 3d 0.509, Zn 3d 0.003 and P 3p 0.114. So the states there are 58% Ca 3d, 2% P 3p and 40% in other orbitals. The d shell of Ca is wide enough to take in part of its neighbours' states, so its share can be too high. All the states, of both spins, per eV and atom: 0.640 at the Fermi level. Below it they average 0.797 over 0.3 eV and 0.569 over 1.5 eV, and above it 0.708 and 0.931. Within 1.5 eV of the Fermi level, and averaged over about 0.1 eV, that density is highest (1.20) at +0.95 eV. It is lowest (0.34) at −1.25 eV.", "The remaining notes are on the crystal's structure and ground state.", "The magnetic order is undecided, since no order with opposed spins was tried."]}, "run_times": {"this_property": ["Our DFT code, r²SCAN single point with density of states, 8 runs (11 atoms, 2,304-point k-mesh for the density of states, spin-polarised): from 20 min to 50 min (both of those: 405 k-points) on 16 vCPUs, summing to 4.1 h.", "Of these, the runs added for the analysis of the shells (methods run: r²SCAN) used 34 vCPU-hours.", "Of these, the runs added for the analysis of the Fermi level (methods run: r²SCAN) used 32 vCPU-hours.", "A calculation may also rest on runs that weren't added for it."]}}